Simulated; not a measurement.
{"formula": "Ru2HfSi", "space_group": "Fm-3m", "property": "point defect", "of": {"defect": "Si vacancy"}, "method": {"name": "r²SCAN supercell at one k-point, searched from several starting structures in PBEsol, corrected for its size, and set against HSE06's band edges", "program": "VASP 6.6.1, with our DFT code for the band edges and the permittivity, and pydefect 0.10.1 for the correction"}, "notes": ["The remaining notes are on the crystal's structure and ground state.", "In an intermetallic compound, boride, carbide or silicide of a transition metal, the gap in r²SCAN can be too wide as well as too narrow."], "caution": "Some of these results are doubtful; see the notes after them.", "values": {"host_band_gap_eV": 0.84, "stable_charges": [-3, -4], "further_charges_may_be_stable": true, "transition_levels": [{"charges": "-3/-4", "above_valence_band_eV": null, "below_conduction_band_eV": null}], "formation_energy_with_fermi_level_at_valence_band_top_eV": {"-3": null, "-4": 2.32}, "formation_energy_with_fermi_level_in_mid_gap_eV": 0.65, "growth_for_these_energies": {"favours_the_defect": "most", "chemical_potentials_from_elements_at_0_K_eV": {"Si": -1.65}, "in_equilibrium_with": ["elemental Ru", "solid HfRu from the Materials Project"]}, "opposite_growth": {"chemical_potentials_from_elements_at_0_K_eV": {"Si": -0.92}, "in_equilibrium_with": ["solid RuSi from the Materials Project", "solid HfRuSi from the Materials Project"], "adds_to_formation_energy_eV": 0.72}}, "structure": {"cell": {"a": 6.146}, "sites": [["Ru", "8c", 0.25, 0.25, 0.25], ["Hf", "4a", 0, 0, 0], ["Si", "4b", 0.5, 0.5, 0.5]], "relaxed_in": "r²SCAN", "starting_structure": "a calculated one from the Open Quantum Materials Database"}, "ground_state": {"method": "r²SCAN", "program": "our DFT code", "energy_above_hull_meV_per_atom": 0, "magnetic_order": "none"}, "notes_on_the_results": {"notes": ["Charges from +2 to −4 were calculated, in a supercell of 52 atoms whose images lie 9.7 Å apart. There, at one mean-value k-point, away from Γ, VASP relaxed ten defect structures with PBEsol, and then, with r²SCAN, the best at each charge that the defect held. A relaxation stops, often at its first step in the second functional, once it is predicted to gain under 4 meV more in the first or 8 meV in the second, and that gain is counted. One that runs out of steps may have up to 50 meV left. The size correction (after Kumagai and Oba) uses a static permittivity of 54. Across a direct gap of only 0.43 eV that permittivity may be too large, and so the correction too small.", "Aligned by the mean electrostatic potential, HSE06's valence-band top lies 0.17 eV below r²SCAN's, and its conduction-band bottom 0.32 eV above r²SCAN's, whose gap is 0.35 eV with the supercell's settings. These values leave out spin–orbit coupling, which narrows the ground state's gap by 0.04 eV. Unless it is said below, a deep level stays put while those edges move, so its depth changes by that edge's shift.", "The level (−3/−4) isn't settled: at a charge of −3, its hole might trap itself in so polar a crystal, and no distortion that would trap it was calculated. It isn't known whether the defect can turn positive.", "At a charge of −4, its 8 nearest Ru (at first 2.66 Å away) move about 0.05 Å outwards, and its 6 nearest Hf (at first 3.07 Å away) move about 0.05 Å inwards.", "These further numbers aren't settled. With a calculated band mass of 0.22 free-electron masses, a hydrogen-like model would bind the hole at a charge of −3 by roughly 0.017 eV.", "Whether a charge more positive than −3 is stable isn't known, since that turns on an energy that this method can't give.", "These numbers aren't settled, and are only for information. With the Fermi level at the valence-band top, the formation energy came out at 2.29 eV or less at a charge of 0, 2.29 eV or less at −1, 2.30 eV or less at −2 and 2.31 eV or less at −3. A bound isn't a run's energy, but that of the next charge with a weakly bound carrier added.", "With the Fermi level less than 0.26 eV below the conduction-band bottom its energy is below zero, so it would form until it had pushed the Fermi level back.", "The size correction reaches 1.5 eV, so the energy at a charge of −4 is less sure."], "on_the_method": {"known_error": "This sort of defect wasn't checked systematically, but donors' levels deeper than 0.1 eV were 0.4 eV from measured ones on average, and anion vacancies' 0.6 eV; formation energies were 0.5 eV off for Schottky and Frenkel pairs, nearly all in halides, and a like calculation of neutral oxygen vacancies was 0.8 eV off."}}, "run_times": {"this_property": ["Our DFT code, r²SCAN single point (4 atoms, 6×6×6 k-mesh): 5 s on 4 vCPUs (Intel Xeon).", "Our DFT code, HSE06 single point (4 atoms, 6×6×6 k-mesh): 8 s on 16 vCPUs (Intel Xeon).", "Our DFT code, r²SCAN single point with band energies (4 atoms, 7×7×7 k-mesh, bands at 4 k-points): 5 s on 4 vCPUs (Intel Xeon).", "Our DFT code, r²SCAN DFPT Γ-point phonons, permittivity and Born charges with their ground state (4 atoms, 9×9×9 k-mesh, 14×14×14 k-mesh for the density and further k-points of its own for the field's response): 35 s on 4 vCPUs (AMD EPYC).", "pydefect, finite-size charge corrections, 9 runs: 1 to 3 s each on 4 vCPUs (AMD EPYC), summing to 14 s.", "Its runs, timed or not, include those on the perfect crystal, and any on an element, but not those behind its hull of competing phases."]}}